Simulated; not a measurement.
{"formula": "HgCrSbCl6", "space_group": "P312", "property": "orbital make-up of the electronic states", "method": {"name": "r²SCAN+U+rVV10 (U = 1 eV on Cr), with Löwdin's projections of the states", "program": "our DFT code", "known_error": "In our tests on eleven compounds of Cr to Ni, VASP's U, which acts on other orbitals than our DFT code's, gave the d states 1 to 9 points more of the valence edge, in one made the lowest empty state another band's, and moved the d states' centre up by up to 0.4 eV and the anion's p down by up to 0.6 in the five where those were compared, while another choice of orbitals often changes a share by 10 to 60% of itself."}, "notes": ["Our DFT code projects the states on free atoms' orbitals, made orthogonal by Löwdin's method, and our own script averages over energy, so counts and shares are approximate.", "A shell's centre is the mean energy of the middle 80% of its filled states, over all its element's atoms, and its marks are the means around their 10% and 90% points. Its count includes its share of the bonds, so a formally empty shell has one too.", "Energies are from the valence-band top, and states are counted down to −17 eV. A shell may have gaps between its marks, so its centre is a mean and needn't be a level. Weight in a distant band can pull a mark far out, and the centre too.", "The U lowers the filled states of the shell that it acts on and raises the empty ones, so these figures depend on its size.", "The shares of the highest filled and the lowest empty state are means over any states that are degenerate with them. Those within 0.3 eV can differ, since a flatter band nearby can outweigh that state.", "These states are calculated without spin–orbit coupling, which would split Hg 5d and Sb 5p.", "The remaining notes are on the crystal's structure and ground state.", "In our tests on five chlorides and bromides, the gap in r²SCAN with a U was up to 1.5 eV too narrow.", "r²SCAN+U+rVV10 can choose the wrong magnetic order, or give one to a crystal that really has none."], "caution": "Some of these results are doubtful; see the notes after them.", "values": {"filled_shells": {"Hg 5d": {"electrons_per_atom": 10.0, "centre_eV": -3.83, "lower_mark_eV": -4.0, "upper_mark_eV": -3.6}, "Cr 3d": {"electrons_per_atom": 4.5, "centre_eV": -3.33, "lower_mark_eV": -6.2, "upper_mark_eV": -1.7}, "Sb 5s": {"electrons_per_atom": 2.0, "centre_eV": -7.73, "lower_mark_eV": -12.3, "upper_mark_eV": -0.8}, "Sb 5p": {"electrons_per_atom": 1.9, "centre_eV": null, "lower_mark_eV": null, "upper_mark_eV": -3.1}, "Cl 3p": {"electrons_per_atom": 5.4, "centre_eV": -3.3, "lower_mark_eV": -5.1, "upper_mark_eV": -1.8}}, "shares_within_0.3_eV_of_the_valence_band_top_percent": {"Cl 3p": 12, "Cr 3d": 3, "Sb 5s": 2, "Sb 5p": 1, "the rest": 82}, "shares_within_0.3_eV_of_the_conduction_band_bottom_percent": {"Cr 3d": 59, "Cl 3p": 31, "Sb 5p": 2, "the rest": 7}, "shares_of_the_highest_filled_state_percent": {"Cl 3p": 28, "Sb 5s": 7, "Cr 3d": 4, "the rest": 61}, "shares_of_the_lowest_empty_state_percent": {"Cr 3d": 60, "Cl 3p": 29, "Sb 5p": 4, "the rest": 7}}, "structure": {"cell": {"a": 6.434, "c": 8.247}, "sites": [["Hg", "1a", 0, 0, 0], ["Cr", "1d", "1/3", "2/3", 0.5], ["Sb", "1f", "2/3", "1/3", 0.5], ["Cl", "6l", 0.0354, 0.3715, 0.6698]], "relaxed_in": "r²SCAN+U+rVV10 (U = 1 eV on Cr)", "starting_structure": "a calculated one from the Alexandria database"}, "ground_state": {"method": "r²SCAN+U+rVV10", "program": "our DFT code", "energy_above_hull_meV_per_atom": 133, "magnetic_order": "antiferromagnetic"}, "notes_on_the_results": {"notes": ["Part of Sb 5p lies far down, among the s bands, which pull its lower mark down to −15.6 eV, and can pull its centre too, which comes out at −6.03 eV, so neither is given as a value.", "The rest of the states lies in shells that aren't named, such as most elements' outer s, or in no orbital, as between the atoms. At the valence-band top it is so large that the named shells are a poor description. Most metals' empty p shells aren't projected on, so their neighbours' counts and shares take in part of that weight.", "The remaining notes are on the crystal's structure and ground state.", "The crystal's strongest bonds, judged by their lengths, formed layers before its relaxation, and now form a three-dimensional network."]}, "run_times": {"this_property": ["Our DFT code, r²SCAN+U+rVV10 single point with density of states (18 atoms, 5×5×5 k-mesh, 10×10×10 k-mesh for the density of states, spin-polarised): 9.9 min on 16 vCPUs (Intel Xeon)."]}}